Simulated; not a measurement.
{"formula": "SnOF2", "space_group": "P2_1", "property": "Mössbauer parameters", "of": {"nucleus": "119Sn"}, "method": {"name": "r²SCAN", "program": "dft", "known_error": "In our tests its isomer shifts missed 27 measured ones by 0.12 mm/s on average, and its splittings were typically a quarter off, and too large for tin(II)."}, "notes": ["The parameters are for atoms at rest. Velocities are for the γ ray of 23.87 keV. The splitting has the sign of eQVzz, for the excited level's tabulated quadrupole moment Q of −132 mb (Stone, IAEA, INDC(NDS)-0833, 2021). A site's number counts its element's sites in the structure's order.", "The isomer shift is against CaSnO₃ or SnO₂, from the density at the nucleus by a straight line that is fitted to the measured shifts of 27 sites. How well it ranks similar crystals hasn't been tested.", "Spin–orbit coupling is left out, which can move the gradients at and beside Sn. In our tests it moved some heavy elements' by next to nothing, and Bi's in Bi₂Se₃ by over half.", "The remaining notes are on the crystal's structure and ground state.", "The gap of an oxide of Zn, Cd, In or tetravalent Sn in r²SCAN is often half the real one."], "structure": {"cell": {"a": 4.975, "b": 7.377, "c": 5.576, "beta": 101.3}, "sites": [["Sn", "2a", -0.0046, 0, 0.1776], ["Sn", "2a", 0.4702, 0.2118, 0.5755], ["O", "2a", 0.2015, 0.282, 0.7665], ["O", "2a", 0.3336, 0.9536, 0.4592], ["F", "2a", 0.2017, 0.2485, 0.2446], ["F", "2a", 0.2265, 0.6347, 0.6085], ["F", "2a", 0.2335, 0.9333, 0.9603], ["F", "2a", 0.2707, 0.6013, 0.1252]], "relaxed_in": "r²SCAN", "starting_structure": "a calculated one from the Open Quantum Materials Database"}, "values": {"sites": {"Sn1": {"isomer_shift_mm_per_s": -0.04, "quadrupole_splitting_mm_per_s": 1.24, "Vzz_1e21_V_per_m2": -14.7, "asymmetry": 0.3, "Vzz_axis": "at 42° to its shortest bond (to F)"}, "Sn2": {"isomer_shift_mm_per_s": 0.03, "quadrupole_splitting_mm_per_s": -1.4, "Vzz_1e21_V_per_m2": 16.4, "asymmetry": 0.43, "Vzz_axis": "towards a neighbouring F"}}, "mean_isomer_shift_mm_per_s": -0.01}, "ground_state": {"method": "r²SCAN", "program": "dft", "energy_above_hull_meV_per_atom": 111, "magnetic_order": "none"}, "notes_on_the_results": {"notes": ["By Löwdin's projections, Sn1's valence shell holds 0.76 s and 1.28 p electrons, of which the p orbital along the axis of Vzz holds 0.44 electrons, and the two across it 0.42 each on average; Sn2's valence shell holds 0.79 s and 1.31 p electrons, of which the p orbital along the axis of Vzz holds 0.39 electrons, and the two across it 0.46 each on average. These counts move charge from anions to cations, so they compare only between sites with like neighbours, and to about 0.03 electron. In our tests an imbalance of under 0.2 electron followed the gradient poorly. In a few test crystals an s electron was worth about +3.6 mm/s of shift, and a p electron −0.4."]}, "run_times": {"this_property": ["r²SCAN single point with electric field gradients (16 atoms, 224 k-points): 12 s on 16 vCPUs (AMD EPYC).", "r²SCAN single point (16 atoms, 224 k-points): 14 s on 16 vCPUs (AMD EPYC).", "Together these used 6.9 vCPU-minutes."]}}